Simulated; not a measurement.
{"formula": "Sc3Mg2", "space_group": "R-3m", "property": "magnetic ground state among collinear orders", "method": {"name": "r²SCAN", "program": "dft", "known_error": "On metals with no moment on V to Ni or in an f shell in our tests, it told rightly whether a magnet has a net moment or is an antiferromagnet in 4 of 7, gave moments to 7 of 18 that have no magnetic order, and made weak magnets' moments several times too large. Its competing phases and elements may have used any of our builds. Put on one zero, their energies agreed within 0.13 meV per atom in nine of ten, but about one magnetic run in fifty ended in another state."}, "notes": ["The moments are spins alone, and a site's is that within a sphere whose radius is about 0.4 of its atom's shortest bond.", "A label such as Sc1 counts that element's sites, in the structure's order.", "r²SCAN can give a metal moments that are too large, or that the real one lacks, and can choose the wrong order."], "caution": "Some of these results are doubtful; see the notes after them.", "structure": {"cell": {"a": 3.267, "c": 39.47}, "sites": [["Sc", "3a", 0, 0, 0], ["Sc", "6c", 0, 0, 0.1994], ["Mg", "6c", 0, 0, 0.3998]], "relaxed_in": "r²SCAN", "starting_structure": "a calculated one from the Alexandria database"}, "values": {"magnetic_order": "ferrimagnetic", "kind_of_order_is_decided_in_this_method": true, "net_moment_μB_per_formula_unit": 0.86, "magnetisation_T": 0.083, "site_moments_μB": {"Sc1": -0.33, "Sc2": 0.44}, "spin_polarisation_at_fermi_level_percent": -20, "list_of_orders": [{"order": "the ground state's order (spins opposed in none of the Sc2–Sc2 pairs at 3.20 Å and all of the Sc1–Sc2 pairs at 5.61 Å)", "energy_meV_per_magnetic_atom": 0}, {"order": "spins opposed in all of the Sc2–Sc2 pairs at 3.20 Å and all of the Sc1–Sc2 pairs at 5.61 Å (0.2 μB on only 2/3 of the Sc)", "energy_meV_per_magnetic_atom": 26}, {"order": "spins opposed in 1/3 of the Sc2–Sc2 pairs at 3.20 Å (0.2 μB on only 2/3 of the Sc)", "energy_meV_per_magnetic_atom": 28}]}, "ground_state": {"method": "r²SCAN", "program": "dft", "energy_above_hull_meV_per_atom": 51}, "notes_on_the_results": {"notes": ["By their coarse meshes of k-points, the list's energies can be several meV off.", "The polarisation is averaged over about 0.1 eV, and is negative since it favours the minority spin.", "Another structure of this formula, one from Alexandria in space group P4/mmm, lies 33 meV per atom below the crystal.", "Spins are parallel out to 4.57 Å, and opposed in all of the Sc1–Sc2 pairs at 5.61 Å and in none of the Sc2–Sc2 pairs at 5.62 Å.", "This is the lowest state found from ten collinear starts. The list's distances and energies, per Sc, are from rougher runs with fewer k-points, on the structure relaxed from parallel spins. Some spins of a parallel start turned over by themselves, so there is no relaxed parallel state to compare with. The list leaves out the state without moments, which lies at +45."]}}